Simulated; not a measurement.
{"formula": "Ba2Pt(OH)8", "space_group": "Pbca", "property": "electric field gradients and quadrupole couplings", "method": {"name": "r²SCAN", "program": "dft", "known_error": "In our tests on 74 crystals, 83 quadrupole couplings of various elements lay typically 10% from the measured ones, and within 25% four times in five, though small ones can be far off."}, "notes": ["The gradients are for atoms at rest. Vzz is the tensor's principal value of largest size. A coupling is the size of eQVzz/h, for the isotope's tabulated quadrupole moment Q (Stone, IAEA, INDC(NDS)-0833, 2021). A site's number counts its element's sites in the structure's order.", "Spin–orbit coupling is left out, which can move the gradients at and beside Pt. In our tests it moved some heavy elements' by next to nothing, and Bi's in Bi₂Se₃ by over half.", "Our tests had no ²H. Where water or a CH₃, NH₃ or NH₄ group turns, a measured coupling is an average, and can be far smaller.", "The remaining notes are on the crystal's structure and ground state.", "In our tests on compounds of Rh, Ir, Pd, Pt or Au with oxygen or a halogen, the gap in r²SCAN was typically 30 to 50% narrower than HSE06's, which may itself be too wide."], "values": {"sites": {"Ba": {"Vzz_1e21_V_per_m2": 4.55, "asymmetry": 0.77, "isotope": "137Ba", "quadrupole_coupling_size_MHz": 26.0, "highest_NQR_line_MHz": 14.2}, "Pt": {"Vzz_1e21_V_per_m2": null}, "O1": {"Vzz_1e21_V_per_m2": -12.8, "asymmetry": 0.68, "Vzz_axis": "at 90° to the line to its nearest atom, an H", "isotope": "17O", "quadrupole_coupling_size_MHz": 7.9, "highest_NQR_line_MHz": 2.2}, "O2": {"Vzz_1e21_V_per_m2": 12.6, "asymmetry": 0.22, "Vzz_axis": "towards a neighbouring H", "isotope": "17O", "quadrupole_coupling_size_MHz": 7.78, "highest_NQR_line_MHz": 2.31}, "O3": {"Vzz_1e21_V_per_m2": -12.1, "asymmetry": 0.73, "Vzz_axis": "at 89° to the line to its nearest atom, an H", "isotope": "17O", "quadrupole_coupling_size_MHz": 7.49, "highest_NQR_line_MHz": 2.07}, "O4": {"Vzz_1e21_V_per_m2": -12.7, "asymmetry": 0.67, "Vzz_axis": "at 90° to the line to its nearest atom, an H", "isotope": "17O", "quadrupole_coupling_size_MHz": 7.84, "highest_NQR_line_MHz": 2.19}, "H1": {"Vzz_1e21_V_per_m2": 3.02, "asymmetry": 0.08, "isotope": "2H", "quadrupole_coupling_size_MHz": 0.209, "highest_NQR_line_MHz": 0.161}, "H2": {"Vzz_1e21_V_per_m2": 3.25, "asymmetry": 0.11, "isotope": "2H", "quadrupole_coupling_size_MHz": 0.224, "highest_NQR_line_MHz": 0.175}, "H3": {"Vzz_1e21_V_per_m2": 4.42, "asymmetry": 0.04, "isotope": "2H", "quadrupole_coupling_size_MHz": 0.306, "highest_NQR_line_MHz": 0.232}, "H4": {"Vzz_1e21_V_per_m2": 3.35, "asymmetry": 0.11, "isotope": "2H", "quadrupole_coupling_size_MHz": 0.231, "highest_NQR_line_MHz": 0.18}}}, "structure": {"cell": {"a": 8.633, "b": 8.711, "c": 10.338}, "sites": [["Ba", "8c", 0.2143, 0.2211, 0.2744], ["Pt", "4a", 0, 0, 0], ["O", "8c", 0.0013, 0.7177, 0.4314], ["O", "8c", 0.067, 0.5735, 0.1306], ["O", "8c", 0.0725, 0.5741, 0.674], ["O", "8c", 0.2181, 0.0246, 0.9343], ["H", "8c", 0.0097, 0.5176, 0.7382], ["H", "8c", 0.029, 0.7172, 0.0058], ["H", "8c", 0.0308, 0.0198, 0.5905], ["H", "8c", 0.2162, 0.5421, 0.0105]], "relaxed_in": "r²SCAN", "starting_structure": "a calculated one from the Materials Project"}, "ground_state": {"method": "r²SCAN", "program": "dft", "energy_above_hull_meV_per_atom": 0, "magnetic_order": "none"}, "notes_on_the_results": {"notes": ["In 10²¹ V/m², Vzz comes out as −3.6 (asymmetry 0.74) at Pt. That isn't given as a value, since it's what is left of large parts that cancel, on which our codes have disagreed.", "By Löwdin's projections, O1's p orbital along the axis of Vzz holds 1.88 electrons, and the two across it 1.57 each on average; O2's p orbital along the axis of Vzz holds 1.48 electrons, and the two across it 1.79 each on average; O4's p orbital along the axis of Vzz holds 1.87 electrons, and the two across it 1.57 each on average. These counts move charge from anions to cations, so they compare only between sites with like neighbours, and to about 0.03 electron. In our tests such counts followed large changes of a gradient, but not always those of about 10%."]}, "run_times": {"this_property": ["r²SCAN single point with electric field gradients (76 atoms, 54 k-points): 42 s on 16 vCPUs (Intel Xeon).", "r²SCAN single point (76 atoms, 54 k-points): 60 s on 16 vCPUs (Intel Xeon).", "Together these used 27 vCPU-minutes."]}}